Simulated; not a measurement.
{"material": "amorphous Sb₂₆Se₅₂S₂₂", "nominal_atomic_percent": {"S": 22.0, "Sb": 26.0, "Se": 52.0}, "how_its_cells_were_made": "A learned potential (a NEP) cooled 6 melts of about 100 atoms (starting temperature 1200 K) at 0.7 K/ps, under 0.3 GPa, and another, PET-MAD, annealed them. VASP, in r²SCAN+rVV10 without spin, then relaxed each glass's atoms and volume at 0 K. The melts were cooled under a load, which was chosen to bring six trial glasses near their measured densities. So fast a quench leaves more disorder than a real glass has, and the composition may really crystallise or unmix.", "cell": "Number 1 of 6. One cell's values scatter about the glass's.", "atoms_in_the_cell": {"S": 22, "Sb": 26, "Se": 52}, "structure": {"method": "A learned potential's quench, last relaxed in r²SCAN+rVV10 by our DFT code.", "cubic_cell_side_angstrom": 14.359, "positions_angstrom": {"S": [[1.92, 10.17, 4.47], [5.23, 8.03, 3.5], [1.52, 0.9, 5.98], [1.0, 13.36, 3.48], [4.25, 13.13, 5.28], [7.72, 8.92, 12.71], [6.15, 5.46, 11.91], [10.26, 10.26, 0.72], [13.6, 0.42, 8.68], [4.81, 9.92, 6.51], [6.66, 14.34, 3.01], [7.64, 2.65, 6.85], [6.01, 2.8, 5.63], [6.09, 11.75, 10.68], [1.21, 8.49, 14.34], [10.03, 6.05, 4.29], [4.77, 2.86, 9.5], [7.35, 10.9, 4.19], [2.55, 4.99, 3.1], [8.48, 8.2, 9.34], [9.95, 2.89, 9.46], [8.3, 2.93, 13.62]], "Sb": [[9.73, 9.03, 11.23], [9.52, 0.57, 1.52], [13.7, 6.87, 0.1], [7.58, 9.99, 6.46], [4.89, 10.59, 4.09], [12.81, 9.16, 6.36], [13.04, 0.9, 2.34], [9.1, 5.36, 9.19], [4.25, 13.76, 2.84], [1.41, 8.17, 11.91], [6.15, 2.15, 1.95], [4.42, 5.75, 13.77], [8.79, 8.34, 1.52], [6.09, 8.03, 11.1], [4.95, 13.97, 11.14], [10.79, 12.58, 12.78], [10.8, 3.0, 11.77], [3.98, 7.49, 5.98], [1.6, 1.17, 8.38], [11.7, 12.03, 8.35], [8.17, 5.25, 13.62], [0.23, 3.5, 5.24], [12.53, 3.77, 8.43], [1.79, 12.67, 5.73], [13.74, 0.43, 11.12], [1.17, 11.13, 2.36]], "Se": [[12.39, 9.71, 0.6], [5.15, 13.87, 13.81], [0.66, 11.61, 9.32], [3.58, 7.98, 1.97], [13.22, 3.68, 10.94], [7.67, 12.28, 7.65], [3.04, 11.34, 12.39], [2.81, 4.48, 5.21], [6.7, 2.69, 10.96], [13.55, 5.92, 4.82], [14.14, 12.11, 11.44], [11.84, 5.31, 3.29], [4.72, 1.13, 8.27], [8.85, 0.99, 6.07], [7.32, 0.51, 10.49], [4.76, 11.52, 13.95], [11.36, 6.07, 8.2], [4.0, 2.25, 12.29], [9.49, 11.62, 10.71], [0.98, 4.85, 13.91], [1.73, 7.07, 3.16], [10.19, 6.37, 0.62], [5.82, 5.73, 8.42], [1.97, 1.82, 13.31], [11.16, 0.24, 11.07], [6.38, 6.46, 6.23], [0.39, 7.19, 8.85], [11.29, 13.24, 2.34], [2.5, 13.1, 9.07], [14.03, 13.76, 0.22], [12.31, 1.54, 4.96], [3.74, 6.82, 8.65], [10.15, 2.26, 4.53], [9.75, 11.95, 6.5], [6.56, 5.89, 1.13], [8.69, 13.64, 13.75], [3.67, 1.87, 2.67], [2.03, 5.55, 11.91], [9.91, 8.21, 3.94], [0.47, 2.91, 2.66], [0.98, 8.6, 7.04], [0.61, 4.95, 8.11], [12.14, 9.52, 8.85], [4.38, 8.25, 13.16], [1.97, 13.96, 14.25], [11.43, 2.28, 0.88], [13.21, 7.5, 12.02], [9.93, 5.79, 11.62], [13.26, 9.92, 2.81], [6.77, 3.87, 3.84], [4.33, 10.49, 10.46], [12.93, 11.71, 5.96]]}}, "density": {"method": "The volume that VASP's r²SCAN+rVV10 gave after the learned potential's quench.", "known_error": "It was about 4% under the measured density in 32 chalcogenide glasses and films.", "g_per_cm3": 4.47}, "thermal_conductivity": {"method": "Calculated by the harmonic theory of Allen and Feldman, in r²SCAN+rVV10 without spin, by our plane-wave PAW DFT code. That relaxed the cell's atoms again at its volume, to 0.003 eV/Å, and found its force constants by perturbation theory, at 300 eV and Γ. They were interpolated to 4×4×4 wavevectors. The long-ranged forces of the Born charges are left out in this cell, where the filled and empty levels at that k-point, which may be a defect's, lie within 0.5 eV, and the levels there are smeared by 0.05 eV. A mode's diffusivity sums its couplings to the others by the heat flux, and we gave that sum's delta function a Gaussian's standard deviation of 0.39 meV, which is four spacings of the lower half of the modes. The modes have Bose–Einstein statistics, and the structure is frozen at every temperature. Anharmonicity, the long free paths of sound waves, any electrons' heat and a film's interfaces are left out.", "known_error": "It usually reads low, and it failed its check on changes. For about 35 chalcogenide glasses and films at room temperature, it gave a median of about 0.75 of the measured value, and 0.6 to 1.15 for eight in ten. Most bulk selenides read about 0.7, as did Ge₂Sb₂Te₅, the best-measured film, while one laboratory's films and two Te-rich glasses mostly read high. It followed the changes among bulk Ge–Ga–Se glasses, but among like tellurides it did worse than assuming none. Other temperatures are unchecked, and many such glasses soften or crystallise below 600 K.", "cautions": ["Some of these results are doubtful; see the notes after them."], "at_300_k_w_per_m_k": 0.148, "along_x_y_and_z_at_300_k_w_per_m_k": [0.168, 0.164, 0.114], "by_temperature_w_per_m_k": {"100 K": 0.137, "150 K": 0.143, "200 K": 0.146, "250 K": 0.147, "300 K": 0.148, "400 K": 0.149, "500 K": 0.149, "600 K": 0.15}, "notes_on_the_results": {"cautions": ["In this cell, some interpolated modes away from Γ are imaginary, and are left out."]}}, "run_times": ["r²SCAN+rVV10 relaxation, perturbation theory and Allen–Feldman sums in our DFT code (100 atoms): 809 s on 16 vCPUs (AMD EPYC)."]}